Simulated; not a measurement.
{"formula": "BaCaMgSbP", "space_group": "Cmc2_1", "property": "doping limits", "method": {"name": "r²SCAN+rVV10 supercells of the charged native defects, at one k-point, corrected for their size, and set against HSE06's band edges", "program": "VASP 6.6.1, with our DFT code for the band edges and the permittivity, and pydefect 0.10.1 for the correction", "known_error": "Where two crystals' limits differed by 0.75 eV or more, the one with the lower value had reached the higher measured carrier density in 26 of 26 p-type pairs, mostly against three oxides, and 36 of 47 n-type ones, and in wide gaps the limits can be too hopeful by 0.7 eV or more."}, "notes": ["A limit is the Fermi level at which the first of these native defects costs nothing, and says nothing of whether a dopant dissolves or is shallow.", "The remaining notes are on the crystal's structure and ground state.", "Without spin–orbit coupling, a narrow gap in r²SCAN+rVV10 of a compound of Sb, Te, Hg or Tl can be too wide as well as too narrow."], "caution": "Some of these results are doubtful; see the notes after them.", "values": {"host_band_gap_eV": 1.3, "p_type_limit_above_valence_band_eV": -0.02, "n_type_limit_below_conduction_band_eV": -0.55, "growth_for_these_limits": "the best for each doping"}, "structure": {"cell": {"a": 4.514, "b": 17.364, "c": 7.668}, "sites": [["Ba", "4a", 0, 0.2166, 0], ["Ca", "4a", 0, 0.0333, 0.3654], ["Mg", "4a", 0, 0.4073, 0.1951], ["Sb", "4a", 0, 0.4344, 0.5741], ["P", "4a", 0, 0.1574, 0.6087]], "relaxed_in": "r²SCAN+rVV10", "starting_structure": "a calculated one from the Open Quantum Materials Database"}, "ground_state": {"method": "r²SCAN+rVV10", "program": "our DFT code", "energy_above_hull_meV_per_atom": 21, "magnetic_order": "none"}, "notes_on_the_results": {"notes": ["The limits are from vacancies of Ba, Ca, Mg, Sb and P; interstitial Ba, Ca, Mg, Sb and P; the antisites P on Ba, P on Ca, P on Mg, Sb on Ba, Sb on Ca, Sb on Mg, Ba on P, Ba on Sb, Ca on P, Ca on Sb, Mg on P and Mg on Sb. Net charges are in brackets, with any spin. With its electrons paired, each is taken at its usual charges, or, if it has none, at growing charges of both signs, up to one that is too great for it, and beyond 4 only as far as its ions' full charges lead. Unpaired electrons are tried where one of those states has a level for them. A listed state needn't be the defect's stable one anywhere in the gap, and at a high charge may include carriers that the host traps beside it. The supercell has 50 atoms, and its images lie 11.8 Å apart. There, at one mean-value k-point, away from Γ, VASP relaxed 239 defect structures with PBEsol, and then, with r²SCAN+rVV10, each defect's best at each charge that it held. A relaxation stops, often at its first step in the second functional, once it is predicted to gain under 4 meV more in the first or 8 meV in the second, and that gain is counted. One that runs out of steps may have up to 50 meV left. The size correction (after Kumagai and Oba) uses a static permittivity of 13.8 to 16.6 by axis.", "Aligned by the mean electrostatic potential, HSE06's valence-band top lies 0.21 eV below r²SCAN+rVV10's, and its conduction-band bottom 0.09 eV above r²SCAN+rVV10's, whose gap is 1.00 eV with the supercell's settings. These values leave out spin–orbit coupling, which narrows the ground state's gap by 0.08 eV. The chemical potentials are bounded by the crystal's competing phases, calculated in our DFT code with r²SCAN+rVV10 at 0 K. Any lower form of its own formula is ignored. These energies put the crystal 21 meV per atom above its competing phases of other formulas, which is within the functional's error, so it is taken as level with them, which narrows the chemical potentials' range or fixes them.", "p-type limit: −0.02 eV, counted from the valence-band top into the gap, and so inside the band. Only with the Fermi level there would interstitial Ca (2+) cost nothing. By HSE06's edges that is too near the edge to tell whether p-type doping is hindered. This is with chemical potentials, counted from the elements at 0 K, of −1.31 eV for Ba, −1.23 eV for Ca, −0.65 eV for Mg, −1.32 eV for Sb and −1.60 eV for P, in equilibrium with solid BaCaMgP₂ from OQMD, solid BaCaMgSb₂ (structure by analogy), solid Ba₅Sb₄ from the Materials Project, solid BaCa₂Sb₂ (structure by analogy) and solid CaMg₂P₂ (structure by analogy). The limit depends on how stable solid BaCaMgP₂, solid BaCaMgSb₂, solid BaCa₂Sb₂ and solid CaMg₂P₂ really are, for which only a predicted structure was used.", "In that growth, with the Fermi level at the valence-band top, the formation energies, in the order in which the donors would pin it, are 0.04 eV for interstitial Ca (2+), 0.20 eV for interstitial Mg (2+), 0.88 eV for the Sb vacancy (3+), 0.68 eV for interstitial Ba (2+), 0.74 eV for the Sb vacancy (2+, spin 1/2), 2.27 eV for Ca on Sb (5+), 1.90 eV for Ca on Sb (4+, spin 1/2), 1.92 eV for Ba on Sb (4+, spin 1/2), 0.96 eV for the P vacancy (2+, spin 1/2), 2.52 eV for Ba on Sb (5+), 2.34 eV for Mg on P (4+, spin 1/2), 1.77 eV for the P vacancy (3+), 1.82 eV for Ca on Sb (3+), 1.89 eV for Ba on Sb (3+), 2.67 eV for Ba on P (4+, spin 1/2), 2.07 eV for Mg on Sb (3+), 3.92 eV for Ba on P (5+), 2.55 eV for Ca on P (3+), 2.57 eV for Sb on Mg (3+), 2.66 eV for interstitial Sb (3+), 2.70 eV for Mg on P (3+), 2.88 eV for interstitial P (3+), 2.04 eV for Mg on Sb (2+, spin 1/2), 3.15 eV for P on Mg (3+), 1.17 eV for the P vacancy (+), 2.36 eV for Sb on Mg (2+, spin 1/2), 1.19 eV for the Sb vacancy (+), 2.38 eV for Ba on Sb (2+, spin 1/2), 2.48 eV for Ca on Sb (2+, spin 1/2), 2.65 eV for interstitial Sb (2+, spin 1/2), 2.66 eV for Mg on P (2+, spin 1/2), 2.81 eV for Ba on P (2+, spin 1/2), 2.90 eV for interstitial P (2+, spin 1/2), 3.04 eV for P on Mg (2+, spin 1/2), 3.10 eV for Ca on P (2+, spin 1/2), 1.96 eV for interstitial Ba (+, spin 1/2), 2.14 eV for interstitial P (+, spin 1), 2.39 eV for interstitial Sb (+), 2.43 eV for Sb on Mg (+), 2.47 eV for Mg on Sb (+, spin 1), 2.71 eV for Sb on Ca (+), 2.88 eV for P on Mg (+), 3.06 eV for Mg on P (+, spin 1), 3.17 eV for Sb on Ba (+), 3.40 eV for Ba on Sb (+), 3.55 eV for Ca on Sb (+), 3.68 eV for Ba on P (+, spin 1), 3.80 eV for P on Ca (+), 3.92 eV for Ca on P (+, spin 1) and 4.04 eV for P on Ba (+). Where a defect costs more at a greater charge, by these energies it never takes that charge with the Fermi level in the gap. For Ba on P (3+) there is only a rough estimate from PBEsol, by which it would pin the Fermi level later. Interstitial Ca (2+) has 3 P at 2.90 to 2.94 Å, 1 Sb at 3.02 Å, 1 Ba at 3.21 Å and 1 Mg at 3.31 Å, and one Ba atom has moved 1.4 Å away from it.", "n-type limit: −0.55 eV, counted from the conduction-band bottom into the gap, and so inside the band. Only with the Fermi level there would the Mg vacancy (2−) cost nothing. This is with chemical potentials, counted from the elements at 0 K, of −0.66 eV for Ba, −0.64 eV for Ca, 0.00 eV for Mg, −2.26 eV for Sb and −2.54 eV for P, in equilibrium with elemental Mg, solid BaCaMgP₂ from OQMD, solid BaCaMgSb₂ (structure by analogy), solid CaMg₂P₂ (structure by analogy) and solid Ba₅Sb₃ from the Materials Project.", "In that growth, with the Fermi level at the conduction-band bottom, the formation energies, in the order in which the acceptors would pin it, are 1.10 eV for the Mg vacancy (2−), 2.01 eV for the Ca vacancy (2−), 2.09 eV for the P vacancy (2−, spin 1/2), 2.13 eV for Mg on Sb (2−, spin 1/2), 3.19 eV for the P vacancy (3−), 2.14 eV for the Ba vacancy (2−), 3.34 eV for Mg on P (3−), 2.46 eV for Mg on P (2−, spin 1/2), 1.57 eV for the P vacancy (−, spin 1), 4.80 eV for Sb on Ba (3−), 4.90 eV for P on Ba (3−), 5.01 eV for Sb on Ca (3−), 5.02 eV for Ba on Sb (3−), 5.06 eV for P on Ca (3−), 5.08 eV for Ba on P (3−), 5.27 eV for Ca on Sb (3−), 5.37 eV for Ca on P (3−), 1.82 eV for Mg on Sb (−), 2.00 eV for Mg on P (−, spin 1), 4.11 eV for Ba on P (2−, spin 1/2), 4.36 eV for Ca on P (2−, spin 1/2), 2.31 eV for interstitial P (−), 4.78 eV for Sb on Ba (2−, spin 1/2), 4.85 eV for Sb on Ca (2−, spin 1/2), 4.94 eV for P on Ca (2−, spin 1/2), 5.30 eV for P on Ba (2−, spin 1/2), 2.75 eV for interstitial Sb (−), 3.43 eV for Ba on P (−, spin 1), 3.55 eV for Ba on Sb (−, spin 1), 3.62 eV for Ca on P (−, spin 1), 4.02 eV for Ca on Sb (−), 5.00 eV for Sb on Ba (−), 5.32 eV for Sb on Ca (−), 5.53 eV for P on Ca (−) and 5.76 eV for P on Ba (−). Where a defect costs more at a greater charge, by these energies it never takes that charge with the Fermi level in the gap. Around the Mg vacancy (2−), its 2 nearest P (at first 2.61 Å away) move about 0.2 Å outwards, and its 2 nearest Sb (at first 2.90 to 2.94 Å away) move about 0.15 Å outwards.", "P on Ba (3+), P on Ba (2+), P on Ca (3+), P on Ca (2+), Sb on Ba (3+), Sb on Ba (2+), Sb on Ca (3+), Sb on Ca (2+), Ca on P (5+), Mg on P (5+), Mg on Sb (5+) and Mg on Sb (4+) are left out, since each doesn't hold that charge here, and takes electrons from the valence band or from distant atoms. The Sb vacancy (3−), the Sb vacancy (−), the Sb vacancy (2−), interstitial P (3−), interstitial P (2−), interstitial Sb (3−), interstitial Sb (2−), P on Ba (5−), P on Ba (4−), P on Ca (5−), P on Ca (4−), Sb on Ba (5−), Sb on Ba (4−), Sb on Ca (5−), Sb on Ca (4−), Ba on Sb (2−), Ca on Sb (2−) and Mg on Sb (3−) are left out, since each doesn't hold that charge here, and gives electrons to the conduction band or to distant atoms. Whether a defect holds a charge was tested only in PBEsol or r²SCAN, so a state that is left out might be held with the Fermi level between r²SCAN's band edge and HSE06's. Both limits lie beyond r²SCAN's own band edges, so such a state could pin the Fermi level sooner. A hole or an electron in a wide orbital that is made of a band's own states is taken to move with that band's edge from r²SCAN to HSE06. The formation energies above include that change, which is 0.42 eV for the P vacancy (3+), 0.09 eV for interstitial Ba (+, spin 1/2), 0.42 eV for Ba on P (5+), 0.21 eV for Mg on P (4+, spin 1/2), 0.38 eV for the P vacancy (3−), 0.09 eV for the P vacancy (−, spin 1), 0.19 eV for the P vacancy (2−, spin 1/2), 0.38 eV for Ba on P (3−), 0.19 eV for Ba on P (2−, spin 1/2), 0.19 eV for Ba on Sb (−, spin 1), 0.38 eV for Ba on Sb (3−), 0.38 eV for Ca on P (3−), 0.19 eV for Ca on P (2−, spin 1/2), 0.19 eV for Ca on Sb (−), 0.38 eV for Ca on Sb (3−), 0.19 eV for Mg on P (3−) and 0.09 eV for Mg on P (2−, spin 1/2)."]}, "run_times": {"this_property": ["Our DFT code, r²SCAN single point, 2 runs (10 atoms): 9 s (36 k-points) and 18 s (160 k-points) on 4 vCPUs (AMD EPYC).", "Our DFT code, r²SCAN single point with band energies, 2 runs (10 atoms, 36 k-points): 15 s (bands at 17 k-points) and 26 s (bands at 62 k-points) on 4 vCPUs (AMD EPYC).", "Our DFT code, HSE06 single point with band energies (10 atoms, 48 k-points, bands at 1 k-point): 1.9 min on 16 vCPUs (Intel Xeon).", "Our DFT code, r²SCAN single point with band energies (10 atoms, 80 k-points, bands at 4 k-points): 23 s on 4 vCPUs (Intel Xeon).", "Our DFT code, r²SCAN DFPT Γ-point phonons, permittivity and Born charges with their ground state (10 atoms, 80 k-points, 270-point k-mesh for the density and further k-points of its own for the field's response): 2.5 min on 16 vCPUs (Intel Xeon).", "pydefect, finite-size charge corrections, 336 runs: 1 to 10 s each on 4 vCPUs, summing to 14 min.", "Its runs, timed or not, include those on the perfect crystal, and any on an element, but not those behind its hull of competing phases."]}}